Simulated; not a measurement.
{"formula": "La2NiCuC", "space_group": "P4/mmm", "property": "plasma frequency and Fermi velocity", "method": {"name": "r²SCAN", "program": "The DFT code and BoltzTraP2 26.3.1", "known_error": "In our tests on 28 metals, its plasma frequencies missed the measured ones by 13% in the median and were mostly too high, most of all in the magnets Fe and FeSn, at 1.7 and 2.6 times the measured."}, "notes": ["BoltzTraP2 interpolated the bands from 469 irreducible k-points. The sums over the Fermi surface are at 300 K, without spin–orbit coupling. The plasma frequency is Drude's, unscreened. All electrons are taken to have one mean free path λ, which isn't calculated. Correlations that make electrons heavier are left out."], "structure": {"cell": {"a": 5.33, "c": 3.617}, "sites": [["La", "2e", 0, 0.5, 0.5], ["Ni", "1a", 0, 0, 0], ["Cu", "1c", 0.5, 0.5, 0], ["C", "1b", 0, 0, 0.5]], "relaxed_in": "r²SCAN", "starting_structure": "a calculated one from the Alexandria database"}, "values": {"plasma_frequency_eV": 4.29, "rms_fermi_velocity_1e5_m_per_s": 4.14, "resistivity_times_mean_free_path_1e-16_ohm_m2": 11.9, "lowest_plasma_frequency_eV": 3.65, "highest_plasma_frequency_eV": 5.35, "resistivity_times_mean_free_path_along_best_axis_1e-16_ohm_m2": 7.6, "resistivity_times_mean_free_path_along_worst_axis_1e-16_ohm_m2": 16.6}, "ground_state": {"method": "r²SCAN", "program": "dft", "energy_above_hull_meV_per_atom": 58, "magnetic_order": "none"}, "notes_on_the_results": {"notes": ["The plasma frequency is 3.65 eV in the ab plane and 5.35 along c, with a root mean square of 4.29. On their own k-mesh, these sums have 0.85 states per eV and atom at the Fermi level.", "The resistivity times λ is 16.6 × 10⁻¹⁶ Ω m² in the ab plane and 7.60 along c, with a harmonic mean of 11.9."]}, "run_times": {"this_property": ["r²SCAN single point with band energies, 4 runs (5 atoms, 432 k-points): from 10 s (bands at 80 k-points) to 24 s (bands at 320 k-points) on 4 vCPUs, summing to 71 s.", "r²SCAN single point with band energies (5 atoms, 432 k-points, bands at 469 k-points): 8 s on 16 vCPUs (Intel Xeon).", "BoltzTraP2, band interpolation and Boltzmann transport, 3 runs (5 atoms, 4 bands): from 4 s (80 irreducible k-points) to 5 s (469 irreducible k-points) on 4 vCPUs (AMD EPYC), summing to 13 s.", "Together these used 7.7 vCPU-minutes."]}}